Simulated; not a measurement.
{"formula": "C24H12Cl4O8S8", "space_group": "C2/m", "property": "orbital make-up of the electronic states", "method": {"name": "r²SCAN+rVV10, with Löwdin's projections of the states", "program": "our DFT code", "known_error": "In our tests on 61 crystals, our DFT code and VASP agreed within 0.05 eV on a centre and 1 point on a share nine times in ten, but another choice of orbitals often changes a share by 10 to 60% of itself, and typically moves a centre by 0.1 eV, or by 0.3 for an early metal's d and 0.7 for a metal's p."}, "notes": ["Our DFT code projects the states on free atoms' orbitals, made orthogonal by Löwdin's method, and our own script averages over energy, so counts and shares are approximate.", "A shell's centre is the mean energy of the middle 80% of its filled states, over all its element's atoms, and its marks are the means around their 10% and 90% points. Its count includes its share of the bonds, so a formally empty shell has one too.", "Energies are from the valence-band top, and states are counted down to −12 eV. A shell may have gaps between its marks, so its centre is a mean and needn't be a level. Weight in a distant band can pull a mark far out, and the centre too.", "The shares of the highest filled and the lowest empty state are means over any states that are degenerate with them. Those within 0.3 eV can differ, since a flatter band nearby can outweigh that state.", "The rest of the states lies in shells that aren't named, such as most elements' outer s, or in no orbital, as between the atoms."], "caution": "Some of these results are doubtful; see the notes after them.", "structure": {"cell": {"a": 12.977, "b": 13.486, "c": 9.115, "beta": 118.06}, "sites": [["C", "4i", 0.033, 0, 0.1741], ["C", "4i", 0.3804, 0, 0.9235], ["C", "8j", 0.02, 0.0912, 0.094], ["C", "8j", 0.0612, 0.4091, 0.0392], ["C", "8j", 0.1338, 0.2661, 0.5219], ["C", "8j", 0.1526, 0.4484, 0.6042], ["C", "8j", 0.1498, 0.2666, 0.6789], ["H", "8j", 0.0811, 0.2675, 0.0925], ["H", "8j", 0.1192, 0.2013, 0.4441], ["H", "8j", 0.1532, 0.2015, 0.7503], ["O", "8j", 0.0396, 0.1737, 0.1651], ["O", "8j", 0.1245, 0.3248, 0.0784], ["S", "8j", 0.1339, 0.379, 0.4344], ["S", "8j", 0.1639, 0.3801, 0.7711], ["Cl", "4i", 0.0739, 0, 0.3847], ["Cl", "4i", 0.2292, 0, 0.822]], "relaxed_in": "r²SCAN+rVV10", "starting_structure": "a measured one from the Crystallography Open Database"}, "values": {"filled_shells": {"C 2p": {"electrons_per_atom": 2.5, "centre_eV": -6.16, "lower_mark_eV": -10.1, "upper_mark_eV": -1.7}, "H 1s": {"electrons_per_atom": 0.5, "centre_eV": -8.04, "lower_mark_eV": -10.9, "upper_mark_eV": -5.2}, "O 2p": {"electrons_per_atom": 4.7, "centre_eV": -4.88, "lower_mark_eV": -9.2, "upper_mark_eV": -1.6}, "S 3p": {"electrons_per_atom": 3.7, "centre_eV": -5.09, "lower_mark_eV": -9.2, "upper_mark_eV": -2.2}, "Cl 3p": {"electrons_per_atom": 5.1, "centre_eV": -4.13, "lower_mark_eV": -7.2, "upper_mark_eV": -2.3}}, "shares_within_0.3_eV_of_the_valence_band_top_percent": {"C 2p": 48, "S 3p": 25, "O 2p": 23, "Cl 3p": 1, "the rest": 2}, "shares_within_0.3_eV_of_the_conduction_band_bottom_percent": {"S 3p": 60, "C 2p": 37, "Cl 3p": 1, "O 2p": 1, "the rest": 2}, "shares_of_the_highest_filled_state_percent": {"C 2p": 55, "O 2p": 42, "S 3p": 1, "the rest": 2}, "shares_of_the_lowest_empty_state_percent": {"S 3p": 60, "C 2p": 37, "the rest": 2}}, "ground_state": {"method": "r²SCAN+rVV10", "program": "our DFT code", "energy_above_hull_meV_per_atom": 311, "magnetic_order": "none"}, "notes_on_the_results": {"notes": ["What a shell has below the lowest energy that is counted, as in the 2s bands of N, O and F, is left out, so its count can be short. That limit may run through a band here, so the marks and centres of C 2p and H 1s may depend on it.", "The remaining notes are on the crystal's structure and ground state.", "In our tests on crystals of molecules, so narrow a gap in r²SCAN+rVV10 was typically 25 to 40% narrower than HSE06's, which may itself be too narrow."]}, "run_times": {"this_property": ["Our DFT code, r²SCAN+rVV10 single point with density of states (56 atoms, 4×4×4 k-mesh, 7×7×7 k-mesh for the density of states): 2.6 min on 16 vCPUs (Intel Xeon)."]}}